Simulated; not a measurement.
{"title": "Self-diffusion of Au in Au, by vacancies", "series": ["Guests in Au, on the host's site"], "method": "Plane-wave PAW DFT in our DFT code, in a neutral periodic cell of the ideal crystal, of fixed size, at 0 K, with no zero-point energy or spin–orbit coupling. The learned potential PET-MAD-S 1.6 proposed starting structures, and gives none of the values. r²SCAN relaxed them with quicker settings: a 2×2×2 k-mesh, a smearing of 0.2 eV, coarser grids, larger cores for a host's late metals, and plane waves that fade out around 390 eV. r²SCAN's energies are single points at those structures, on a 6×6×6 mesh (interpolated from a coarser one) with that cutoff at 450 eV and a search for lower electronic and magnetic states, and are extrapolated from a smearing of 0.1 eV to none. PBEsol, RPBE and optB86b-vdW gave single points on the coarse mesh, with spin only where r²SCAN has moments and with those structures stretched to each one's own lattice, and take r²SCAN's correction for the mesh.", "search": "The potential found 3 forms and tried 17 paths between them. r²SCAN then made 4 relaxations, screened the saddles that could matter by single points, and made 2 climbing-image elastic bands, from bent starts. No saddle's vibrations were calculated. The search allows one vacancy, within 5.3 Å of the guest, and at most one host atom on a wrong site, so it leaves out clusters of vacancies. This is diffusion through the perfect lattice, while in a real film grain boundaries are often much faster.", "definitions": "The guest is one marked atom of the host's. The migration barrier is the highest saddle of the lowest path found on which the guest can travel without end, over the defect's lowest form. The activation energy also has the cost of making the vacancy. A removed host atom joins the host. A relaxation volume is by how much the defect would swell a free crystal, and directions are on the conventional cell's three axes.", "known_errors": "Against measurements, the main method's activation energies were 7% off on average (0.23 eV, and at worst 32% too low, for Pt in Pt) for self-diffusion in 9 metals, and 6% off on average (0.22 eV, and at worst 17% too high, for Al in Zr) for 14 solutes in Ni, W, Ti and Zr. Differences between guests in one host were off by 0.28 eV, which is 74% of their mean size, and 10 of the 11 over 0.3 eV had the right sign. That misses our mark for the differences. The barrier wasn't checked apart from the other terms. In tests, a final mesh 1.6 times as dense moved 9 barriers by 0.01 eV on average (0.4% of their size, and 0.03 eV at most), and 21 vacancies' formation energies by 0.03 eV on average (1.4% of their size, and 0.13 eV at most). Cells of twice the size moved 14 barriers by 0.09 eV on average (3.0% of their size, and 0.39 eV at most), and 12 vacancies' formation energies by 0.07 eV on average (2.3% of their size, and 0.29 eV at most). VASP in our DFT code's place moved 7 barriers by 0.01 eV on average (0.3% of their size, and 0.02 eV at most), and 4 vacancies' formation energies by 0.01 eV on average (0.3% of their size, and 0.02 eV at most). The search can miss a lower path or form. Of 53 routes that a test searched again, twice as hard and with other potentials, 4 ended with a saddle or a resting form over 0.1 eV lower, and 2 with one that much higher, by up to 23% of the barrier. ", "host": {"name": "Au", "structure": "face-centred cubic", "space_group": "Fm-3m (225)", "r²SCAN lattice constants, Å": [4.125, 4.125, 4.125], "r²SCAN bulk modulus, GPa": 154, "supercell": "108 sites, at least 12.37 Å from their images"}, "values": {"migration barrier, eV": {"r²SCAN": 0.51, "PBEsol": 0.69, "RPBE": 0.48, "optB86b-vdW": 0.58}, "vacancy's formation energy, eV": {"r²SCAN": 0.43, "PBEsol": 0.66, "RPBE": 0.29, "optB86b-vdW": 0.61}, "activation energy with equilibrium vacancies, eV": {"r²SCAN": 0.94, "PBEsol": 1.35, "RPBE": 0.77, "optB86b-vdW": 1.19}, "directions": "That barrier is for travel in all three dimensions.", "agreement": "r²SCAN, PBEsol, RPBE and optB86b-vdW put the migration barrier from 0.48 to 0.69 eV, a spread of 41% of r²SCAN's value."}, "rates": {"about": "Each is log₁₀ of a rate in s⁻¹, as ν exp(−E/kT) with that functional's energy. ν is 1.2 THz, the frequency in a sine-shaped well of the limiting hop's r²SCAN height, length and mass. That leaves out the entropy and the number of equivalent hops, which can add two or more decades, and an error of 0.1 eV is 0.75 decades at 400 °C.", "one vacancy's passages over the highest saddle": {"100 °C": {"r²SCAN": 5.2, "PBEsol": 2.8, "RPBE": 5.5, "optB86b-vdW": 4.3}, "400 °C": {"r²SCAN": 8.3, "PBEsol": 6.9, "RPBE": 8.4, "optB86b-vdW": 7.7}, "800 °C": {"r²SCAN": 9.7, "PBEsol": 8.8, "RPBE": 9.8, "optB86b-vdW": 9.4}}, "one guest atom's, with equilibrium vacancies": {"100 °C": {"r²SCAN": -0.6, "PBEsol": -6.1, "RPBE": 1.7, "optB86b-vdW": -4.0}, "400 °C": {"r²SCAN": 5.0, "PBEsol": 2.0, "RPBE": 6.3, "optB86b-vdW": 3.2}, "800 °C": {"r²SCAN": 7.7, "PBEsol": 5.8, "RPBE": 8.5, "optB86b-vdW": 6.5}}}, "the lowest form, in r²SCAN": {"form": "The guest is on a site of Au, 0.06 Å from its centre. Empty site: Au (2.9 Å from the guest).", "guest's nearest atoms' distances, Å": {"Au": [2.85, 2.85, 2.85, 2.85, 2.91, 2.91, 2.93, 2.93, 2.93, 2.93, 2.98]}, "guest's Bader charge, e": 0.0, "guest's Bader volume, Å³": 18.6, "guest's moment, μB": 0.0, "relaxation volume, Å³": -6.8, "atoms around the guest (x y z from it, Å)": "Au 0.00 -2.02 -2.02; Au 0.00 -2.02 2.02; Au -2.02 0.00 -2.02; Au -2.02 0.00 2.02; Au -2.02 2.09 0.00; Au 2.09 -2.02 0.00; Au 2.09 0.04 -2.05; Au 0.04 2.09 -2.05; Au 0.04 2.09 2.05; Au 2.09 0.04 2.05; Au 2.11 2.11 0.00"}, "the highest saddle, in r²SCAN": {"on a hop in which": "the guest moves 2.79 Å", "guest's nearest atoms' distances, Å": {"Au": [2.69, 2.69, 2.69, 2.69, 3.1, 3.1, 3.11, 3.11]}, "guest's Bader charge, e": 0.0, "guest's Bader volume, Å³": 21.0, "guest's moment, μB": 0.0, "relaxation volume, Å³": -3.6, "atoms around the guest (x y z from it, Å)": "Au 1.07 -1.07 -2.22; Au 1.07 -1.07 2.22; Au -1.07 1.07 -2.22; Au -1.07 1.07 2.22; Au -0.93 2.95 0.00; Au -2.95 0.93 0.00; Au 2.96 -0.94 0.00; Au 0.94 -2.96 0.00"}, "path": {"about": "Energies here are r²SCAN's with the quicker settings, over form A, which is the lowest with the final ones. These hops can be repeated without end, and each round advances the guest by 2.06 Å along [0 1 0] on average.", "forms": {"A": {"energy, eV": 0.0, "form": "The guest is on a site of Au, 0.06 Å from its centre. Empty site: Au (2.9 Å from the guest)."}, "B": {"energy, eV": 0.0, "form": "The guest is on a site of Au, 0.01 Å from its centre. Empty site: Au (4.1 Å from the guest)."}}, "hops": [{"from": "A", "to": "B", "in which": "an atom of Au moves 2.79 Å", "top, eV": 0.44}, {"from": "B", "to": "A", "in which": "an atom of Au moves 2.79 Å", "top, eV": 0.44}, {"from": "A", "to": "A", "in which": "the guest moves 2.79 Å", "top, eV": 0.44}]}, "run_times": ["r²SCAN relaxation of the perfect supercell, in our DFT code (108 atoms): 112 s on 16 vCPUs (AMD EPYC).", "r²SCAN single points at the full cutoff, on the fine mesh with a search for lower electronic states, and on the coarse mesh, in our DFT code, 5 runs (107 to 108 atoms): 39 to 44 s each on one H100.", "single points in PBEsol, RPBE, optB86b-vdW, in our DFT code, 3 runs (107 to 108 atoms): 10 to 18 s each on one H100.", "relaxations of a reference crystal or molecule in each functional, in our DFT code, 2 runs (1 atoms): 12 to 14 s each on 8 vCPUs (AMD EPYC, Intel Xeon).", "a search for forms and paths with the learned potential PET-MAD-S 1.6, which only proposes structures (107 atoms): 296 s on 8 vCPUs (AMD EPYC).", "a stretch of the search for the lowest path, which is many r²SCAN relaxations and elastic bands, in our DFT code (107 atoms): 56 s on one H100.", "a search for single sites' forms with the learned potential PET-MAD-S 1.6, which only proposes structures (107 atoms): 205 s on 4 vCPUs (Intel Xeon).", "r²SCAN relaxations of one site, in our DFT code (107 atoms): 84 s on 8 vCPUs (AMD EPYC)."]}